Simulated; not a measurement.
{"formula": "Rb2IrBr4F2", "space_group": "I4/mmm", "property": "magnetic ground state among collinear orders", "method": {"name": "r²SCAN+rVV10", "program": "The DFT code, and the DFT code for spin–orbit coupling, in r²SCAN's locally collinear form", "known_error": "On insulators without a U in our tests, it told rightly whether a magnet has a net moment or is an antiferromagnet in 124 of 135, missed measured ordered moments by 0.4 μB on average, and gave an order to 9 of 22 that really have none. Its competing phases and elements may have used any of our builds. Put on one zero, their energies agreed within 0.13 meV per atom in nine of ten, but about one magnetic run in fifty ended in another state."}, "notes": ["The moments are spins alone, and a site's is that within a sphere whose radius is about 0.4 of its atom's shortest bond. That holds only a third to three quarters of a 4d or 5d ion's spin.", "The values with spin–orbit coupling rest on a further run, with no atom moved and the spins started along c. All the others leave it out.", "Without a U, the gap in r²SCAN+rVV10 of a compound with moments on an open d shell can be several times too narrow.", "The magnetic orders were compared without spin–orbit coupling, which is strong on Ir, and can change which is lowest."], "caution": "Some of these results are doubtful; see the notes after them.", "values": {"magnetic_order": "ferromagnetic", "kind_of_order_is_decided_in_this_method": false, "net_moment_μB_per_formula_unit": 1.0, "magnetisation_T": 0.047, "site_moments_μB": {"Ir": 0.49, "F": 0.08}, "with_spin_orbit": {"sizes_of_spin_moments_μB": {"Ir": 0.37}, "net_spin_moment_μB_per_formula_unit": 0.76}, "without_it_on_the_same_k_points": {"sizes_of_spin_moments_μB": {"Ir": 0.49}, "net_spin_moment_μB_per_formula_unit": 1.0}, "list_of_orders_from_another_structure_or_filling": [{"order": "spins opposed in half of the Ir–Ir pairs at 6.96 Å and 3/4 at 7.24 Å", "energy_meV_per_magnetic_atom": -72}, {"order": "spins opposed in half of the Ir–Ir pairs at 6.96 Å and half at 7.24 Å", "energy_meV_per_magnetic_atom": -72}, {"order": "spins opposed in half of the Ir–Ir pairs at 6.96 Å and all at 7.24 Å", "energy_meV_per_magnetic_atom": -58}, {"order": "parallel spins", "energy_meV_per_magnetic_atom": 0}, {"order": "spins opposed in all of the Ir–Ir pairs at 6.96 Å and none at 7.24 Å", "energy_meV_per_magnetic_atom": 32}]}, "structure": {"cell": {"a": 7.246, "c": 9.486}, "sites": [["Rb", "4d", 0, 0.5, 0.25], ["Ir", "2a", 0, 0, 0], ["Br", "8h", 0.242, 0.242, 0], ["F", "4e", 0, 0, 0.2043]], "relaxed_in": "r²SCAN+rVV10", "starting_structure": "a calculated one, made by putting other elements into a structure from the Materials Project or the Crystallography Open Database and relaxing it with the learned potential PET-OMat"}, "ground_state": {"method": "r²SCAN+rVV10", "program": "The DFT code, and the DFT code for spin–orbit coupling, in r²SCAN's locally collinear form", "energy_above_hull_meV_per_atom": 56}, "notes_on_the_results": {"notes": ["By their coarse meshes of k-points, the list's energies can be several meV off.", "The magnetic order is undecided, since the lowest states are too close to rank with confidence. One of them has opposed spins and no net moment, and the values are for another.", "This is the lowest state found from eight collinear starts. The list's distances and energies, per Ir, are from rougher runs with fewer k-points, on the structure to which parallel spins first relaxed. With the two compared states relaxed and with the full k-points, the best other state lies within 0.1 meV per Ir of it. The gap depends on the order: in r²SCAN+rVV10 and on the same k-points, another state, with opposed spins and no net moment, has a gap that is 0.12 eV wider. The list leaves out the state without moments, which lies at +156.", "Parallel spins gain 74 meV per Ir on leaving the crystal's symmetry, under which the electrons share a degenerate level's orbitals equally. That comes from filling some of those orbitals rather than others, together with the distortion, and mostly from the filling if the atoms hardly move.", "A distortion to a lower symmetry strains the crystal by up to 0.2%, which is averaged out in the structure that is given.", "The list is from before parallel spins gained 74 meV per Ir, so its differences hold much of that gain, and aren't couplings of the spins.", "The two runs' gaps are 0.37 eV with the coupling and 0.31 eV without it, and the gap that is given adds that change to the ground state's own. The DFT code warned that the run with the coupling may be on a saddle point, so there may be a lower state.", "With spin–orbit coupling, Ir's spin density can point many ways within each atom, and r²SCAN has no unique form for that. The run with it takes the locally collinear form, which follows the spin's direction at each point. The gap and Ir's spin can depend strongly on that choice, and on the code. The projected form, which is the DFT code's default and takes only the spin along one axis, tends to give narrower gaps, and the multicollinear form wider ones. None is known to be the most accurate.", "The integral of the spin density's size, whatever its direction, is 1.11 μB per formula unit with the coupling and 1.12 without it."]}}